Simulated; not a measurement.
{"formula": "Ca3IrAl3Si2", "space_group": "P-62m", "property": "Bader charges", "method": {"name": "r²SCAN, with Bader's analysis of the density", "program": "our DFT code", "known_error": "In our tests on over 100 crystals, our DFT code's and VASP's mean charges of an element differed by 0.01 e in the median, and by about 0.3 e at most, in perchlorates, where our DFT code's match a calculation with all the electrons."}, "notes": ["A Bader charge is not an oxidation state: in a salt it's usually smaller, and in an alloy it also counts how the atoms share the space.", "Our own script averages the atoms' charges, and gives any maximum of the density on a bond between two like atoms of a non-metal or metalloid to those atoms.", "Electrons between the atoms, as in an electride, count as an atom's unless the density has a maximum there.", "The values leave out spin–orbit coupling."], "structure": {"cell": {"a": 6.87, "c": 4.355}, "sites": [["Ca", "3f", 0.4238, 0, 0], ["Ir", "1a", 0, 0, 0], ["Al", "3g", 0.7698, 0, 0.5], ["Si", "2d", "1/3", "2/3", 0.5]], "relaxed_in": "r²SCAN", "starting_structure": "a calculated one from the Alexandria database"}, "values": {"mean_charges_e": {"Ca": 1.33, "Ir": -3.71, "Al": 1.34, "Si": -2.14}, "mean_basin_volumes_Å3": {"Ca": 13.2, "Ir": 38.9, "Al": 11.2, "Si": 33.0}}, "ground_state": {"method": "r²SCAN", "program": "our DFT code", "energy_above_hull_meV_per_atom": 90, "magnetic_order": "none"}, "run_times": {"this_property": ["Our DFT code, r²SCAN single point with Bader charges (9 atoms, 588 k-points): 22 s on 4 vCPUs (AMD EPYC)."]}}